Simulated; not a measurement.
{"formula": "SiC", "space_group": "F-43m", "property": "the elastic constants, and the bulk, shear and Young's moduli", "method": {"name": "small strains, starting from the crystal as relaxed in PBE+D3", "program": "our DFT code", "run_in": "PBE+D3", "as_run": ["Our DFT code strained the relaxed crystal, in PBE+D3."], "in_general": "The cell is strained slightly along each independent direction, its atoms are relaxed, and the elastic constants are read from the stresses, in the ground state's own method and magnetic order. The moduli are Hill's means for a dense polycrystal at 0 K. They say how a perfect crystal gives at first, and nothing of when it yields or breaks. Our DFT code, VASP or ABINIT gives the forces and stresses, and our own scripts fit the constants to them. Outside our DFT code they also relax the atoms, and they correct VASP's stress for its cutoff."}, "notes": ["Our DFT code strained the relaxed crystal, in PBE+D3."], "values": {"bulk_modulus_in_GPa": 222, "shear_modulus_in_GPa": 191, "Young's_modulus_in_GPa": 444}, "structure": {"cell": {"a": 4.349}, "sites": [["Si", "4a", 0, 0, 0], ["C", "4c", 0.25, 0.25, 0.25]], "relaxed_in": "PBE+D3", "starting_structure": "a measured one from the Crystallography Open Database"}, "notes_on_the_results": {"notes": ["Elastic constants in GPa (atoms relaxed under strains of about 1%): C₁₁ = 393, C₁₂ = 136, C₄₄ = 248.", "A polycrystal, by Hill's mean: bulk modulus 222 GPa, shear modulus 191 GPa, Young's modulus 444 GPa, Poisson's ratio 0.17."]}, "run_times": {"this_calculation": ["Our DFT code, PBE+D3 relaxation in a fixed cell for the elastic constants, 2 runs (2 atoms, 10×10×10 k-mesh, 3 steps): 2 s each on 4 vCPUs (AMD EPYC)."]}}